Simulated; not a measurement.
{"formula": "K2SeBr6", "space_group": "P4/mnc", "property": "point defect", "of": {"defect": "Ba on K's site"}, "method": {"name": "r²SCAN+rVV10 supercell at one k-point, searched from several starting structures in PBEsol, corrected for its size, and set against HSE06's band edges", "program": "VASP 6.6.1, with our DFT code for the band edges and the permittivity, and pydefect 0.10.1 for the correction"}, "notes": ["Charges from +1 to −1 were calculated, in a supercell of 54 atoms whose images lie 10.1 Å apart. There, at one mean-value k-point, away from Γ, VASP relaxed eleven defect structures with PBEsol, and then, with r²SCAN+rVV10, the best at each charge that the defect held. A relaxation stops, often at its first step in the second functional, once it is predicted to gain under 4 meV more in the first or 8 meV in the second, and that gain is counted. One that runs out of steps may have up to 50 meV left. The size correction (after Kumagai and Oba) uses a static permittivity of 7.9 to 10.6 by axis.", "Only the nearest neighbours are listed, so longer bonds may be left out.", "The remaining notes are on the crystal's structure and ground state.", "The gap of a halide in r²SCAN+rVV10 is typically 25 to 35% too narrow, by our tests."], "caution": "Some of these results are doubtful; see the notes after them.", "values": {"stable_charges": null, "transition_levels": null, "formation_energy_with_fermi_level_at_valence_band_top_eV": null, "formation_energy_with_fermi_level_in_mid_gap_eV": null}, "structure": {"cell": {"a": 7.163, "c": 10.763}, "sites": [["K", "4d", 0, 0.5, 0.25], ["Se", "2a", 0, 0, 0], ["Br", "4e", 0, 0, 0.2403], ["Br", "8h", 0.2053, 0.2957, 0]], "relaxed_in": "r²SCAN+rVV10", "starting_structure": "a calculated one from the Materials Cloud three-dimensional crystals database, as copied in the data set Massive Atomic Diversity"}, "ground_state": {"method": "r²SCAN+rVV10", "program": "our DFT code", "energy_above_hull_meV_per_atom": 0, "magnetic_order": "none"}, "notes_on_the_results": {"notes": ["The band edges are HSE06's, by our DFT code, 2.5 eV apart. Aligned by the mean electrostatic potential, HSE06's valence-band top lies 0.24 eV below r²SCAN+rVV10's, and its conduction-band bottom 0.23 eV above r²SCAN+rVV10's, whose gap is 2.01 eV with the supercell's settings. Unless it is said below, a deep level stays put while those edges move, so its depth changes by that edge's shift.", "The defect's levels aren't settled, since at a charge of −1 the whole cell rearranged. Started from the same rearrangement, the perfect supercell gains nothing that matters in PBEsol, so the rearrangement is the defect's own, and reaches too far for this cell.", "The study goes on without counting those runs of the defect, so none of the numbers below is settled. That leaves no calculated state at a charge of −1, though one there may be stable. It may lie far lower, so any formation energy below may be far too high, and any charge beyond those that were calculated is a guess. As the Fermi level rises through the gap, the defect's charge goes from +1 to 0. (+1/0) lies 1.60 eV above the valence-band top and 0.87 eV below the conduction-band bottom: its electron traps itself on and around one Se (one with 6 Br neighbours). That comes from the closed shell's own orbital, counted from the band edge, which avoids the self-interaction that spreads such a carrier. This level moves with that edge, so HSE06's shift is no part of its depth. A missing state could only deepen the donor level.", "At a charge of +1, it has 12 Br at 3.43 to 4.20 Å, where K had 12 Br at 3.40 to 4.02 Å. At a charge of 0 the defect has the trapped electron. 41% of its orbital is on one Se, with 45% in all on two Br nearby. The Se's 6 bonds to Br, of 2.55 to 2.61 Å, change by between −0.01 and +0.34 Å.", "Formation energy, not settled: 0.41 eV with the Fermi level in mid-gap (−0.83 eV at the valence-band top and 0.78 eV at the conduction-band bottom), with chemical potentials, counted from the elements at 0 K, of −7.06 eV for Ba and −3.66 eV for K, in equilibrium with elemental Se, solid KBr from the Materials Project and solid BaBr₂ from the Materials Project. By these energies the crystal can't form from Br₂ at 1000 K and 1 bar (−1.08 eV for Br), so the growth that needs the least of that gas is taken, whether or not it is the best. Where the energy is below zero, the defect would form until it had moved the Fermi level.", "At a charge of 0 the defect can capture a hole from the valence-band top, which frees 1.60 eV. Its luminescence isn't settled, since its levels aren't, so these numbers are only for information. The atoms then move, by 7.5 amu^½ Å in mass-weighted distance, and give 0.86 eV to phonons, so the emission peaks at 0.75 eV. Of that relaxation, 0.18 eV is the correction for the cell's size, mostly for the ions' polarisation beyond it. The motion and its forces are only those within the cell. By the forces that set off that motion, the phonons' mean energy is 12 meV, and so the Huang–Rhys factor is 69. That makes the band 0.24 eV wide at half its height in the cold, and 0.50 eV at 300 K. The two states' parabolas cross 0.16 eV up, which is the classical barrier to capture without light. Any error in HSE06's gap passes into these energies.", "At a charge of −1 at least one starting structure didn't settle, or rearranged the whole cell, and is left out.", "These further numbers aren't settled. A state at a charge of −1 isn't counted, since the whole cell rearranged. If it is counted, then by r²SCAN+rVV10's own states, at +1, 0 and −1, without the trapped one, (0/−1) lies 0.33 eV below the conduction-band bottom.", "Another form of this crystal is 2 meV per atom lower, so this one may be unstable to a distortion that this supercell can't hold."], "on_the_method": {"known_error": "Twenty donors' levels were 0.15 eV from measured ones on average, but the seven deeper than 0.1 eV were 0.4 off and the worst 1.4; formation energies were 0.5 eV off for Schottky and Frenkel pairs, nearly all in halides, and a like calculation of neutral oxygen vacancies was 0.8 eV off."}}, "run_times": {"this_property": ["Our DFT code, r²SCAN single point, 2 runs (18 atoms): 12 s (36 k-points) and 15 s (72 k-points) on 4 vCPUs (AMD EPYC).", "Our DFT code, r²SCAN single point with band energies (18 atoms, 36 k-points, bands at 30 k-points): 11 s on 16 vCPUs (AMD EPYC).", "Our DFT code, r²SCAN single point with band energies (18 atoms, 36 k-points, bands at 13 k-points): 17 s on 4 vCPUs (AMD EPYC).", "Our DFT code, HSE06 single point (18 atoms, 32 k-points): 50 s on 32 vCPUs (Intel Xeon).", "Our DFT code, r²SCAN single point with band energies (18 atoms, 32 k-points, bands at 4 k-points): 13 s on 4 vCPUs (Intel Xeon).", "Our DFT code, r²SCAN DFPT Γ-point phonons, permittivity and Born charges with their ground state (18 atoms, 36 k-points, further k-points of its own for the field's response): 88 s on 16 vCPUs (Intel Xeon).", "pydefect, finite-size charge corrections, 18 runs: 2 to 3 s each on 4 vCPUs (AMD EPYC), summing to 38 s.", "Its runs, timed or not, include those on the perfect crystal, and any on an element, but not those behind its hull of competing phases."]}}